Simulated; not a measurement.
{"formula": "Ba2CuFe2F14", "space_group": "C2/c", "property": "magnetic ground state among collinear orders", "method": {"name": "r²SCAN+U (U = 3 eV on Cu and 2.5 eV on Fe)", "program": "dft", "known_error": "On oxides and halides with a U in our tests, it told rightly whether a magnet has a net moment or is an antiferromagnet in 158 of 184, missed measured ordered moments by 0.3 μB on average, and gave an order to 10 of 11 that really have none. Its competing phases and elements may have used any of our builds. Put on one zero, their energies agreed within 0.13 meV per atom in nine of ten, but about one magnetic run in fifty ended in another state."}, "notes": ["The moments are spins alone, and a site's is that within a sphere whose radius is about 0.4 of its atom's shortest bond.", "A label such as F1 counts that element's sites, in the structure's order.", "In our tests on five chlorides and bromides, the gap in r²SCAN with a U was up to 1.5 eV too narrow. We have tested no fluoride, whose gap may be several eV too narrow.", "Where Cu is beyond divalent, the gap and the moments can be false: r²SCAN with a U gave both to LaCuO₃, whose films are paramagnetic metals (Wang et al., arXiv:2504.07369, 2025)."], "caution": "Some of these results are doubtful; see the notes after them.", "values": {"magnetic_order": "ferrimagnetic", "kind_of_order_is_decided_in_this_method": false, "net_moment_μB_per_formula_unit": 7.0, "magnetisation_T": 0.3, "site_moments_μB": {"Cu": -1.17, "Fe": 3.64, "F1": 0.07, "F2": -0.14, "F3": -0.04, "F4": -0.07, "F5": 0.06, "F6": 0.12}, "list_of_orders": [{"order": "the ground state's order (spins opposed in all of the Cu–Fe pairs at 3.61 Å, all at 3.64 Å, none of the Fe–Fe pairs at 4.81 Å, all of the Cu–Fe pairs at 5.58 Å and all at 6.32 Å)", "energy_meV_per_magnetic_atom": -48}, {"order": "spins opposed in all of the Cu–Fe pairs at 3.61 Å, all at 3.64 Å, all of the Fe–Fe pairs at 4.81 Å, all of the Cu–Fe pairs at 5.58 Å and none at 6.32 Å", "energy_meV_per_magnetic_atom": -47}, {"order": "spins opposed in all of the Cu–Fe pairs at 3.61 Å, all at 3.64 Å, all of the Fe–Fe pairs at 4.81 Å, none of the Cu–Fe pairs at 5.58 Å and none at 6.32 Å", "energy_meV_per_magnetic_atom": -44}, {"order": "parallel spins", "energy_meV_per_magnetic_atom": 0}]}, "structure": {"cell": {"a": 13.958, "b": 5.135, "c": 15.172, "beta": 93.83}, "sites": [["Ba", "8f", 0.1812, 0.4915, 0.1244], ["Cu", "4a", 0, 0, 0], ["Fe", "8f", 0.1174, 0.506, 0.3749], ["F", "8f", 0.0054, 0.466, 0.667], ["F", "8f", 0.0771, 0.0396, 0.1038], ["F", "8f", 0.0692, 0.3106, 0.4797], ["F", "8f", 0.1001, 0.1904, 0.9444], ["F", "8f", 0.1444, 0.2122, 0.315], ["F", "8f", 0.1813, 0.3002, 0.7884], ["F", "8f", 0.2352, 0.5186, 0.9414]], "relaxed_in": "r²SCAN+U (U = 3 eV on Cu and 2.5 eV on Fe)", "starting_structure": "a calculated one from the Alexandria database"}, "ground_state": {"method": "r²SCAN+U", "program": "dft", "energy_above_hull_meV_per_atom": 45}, "notes_on_the_results": {"notes": ["By their coarse meshes of k-points, the list's energies can be several meV off.", "The magnetic order is undecided, since the lowest states are too close to rank with confidence. One of them has opposed spins and no net moment, and the values are for another. Spins are opposed in all of the Cu–Fe pairs at 3.63 Å and in all at 3.67 Å. The pairs that F bridges at over 140° are Cu–F–Fe at 3.63 Å (141°), all opposed.", "This is the lowest state found from 24 collinear starts. The list's distances and energies, per Cu or Fe atom, are from rougher runs with fewer k-points, on the structure relaxed from parallel spins. With the two compared states relaxed and with the full k-points, this state lies 60 meV per Cu or Fe atom below parallel spins. The list leaves out further states, from −44 up.", "The electrons with a U may settle in several states, and this is the lowest that a search found in this cell."]}}